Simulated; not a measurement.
{"formula": "BiMg2O2(PO4)", "space_group": "Cmcm", "property": "vacancy", "of": {"defect": "Bi vacancy", "charge": 0}, "method": {"name": "r²SCAN supercell, relaxed in a fixed cell", "program": "dft", "known_error": "In 25 pure metals the vacancy's energy was 0.3 eV from the measured one on average and up to 1.1 eV off, and five vacancies other than O's in compounds with a gap were 0.2 to 1.1 eV too low; no alloy or metallic compound was checked, and of magnetic compounds only two oxides, whose O vacancies were 0.3 and 0.9 eV too high."}, "notes": ["It is in a supercell of 120 atoms that repeats every 10.6 Å.", "In the compound the chemical potential of Bi is at most its element's, and wherever it is lower, the vacancy costs less by as much.", "Only the neutral defect was calculated, though in a crystal with a gap a charged one may cost less.", "The values leave out spin–orbit coupling.", "The remaining notes are on the crystal's structure and ground state.", "With spin–orbit coupling a gap in r²SCAN is usually too narrow, so it needn't be nearer the real one than the gap without."], "caution": "Some of these results are doubtful; see the notes after them.", "structure": {"cell": {"a": 7.802, "b": 11.939, "c": 5.285}, "sites": [["Bi", "4c", 0, 0.0969, 0.25], ["Mg", "8g", 0.1954, 0.4037, 0.25], ["P", "4c", 0, 0.698, 0.25], ["O", "8e", 0.1712, 0, 0], ["O", "8f", 0, 0.3764, 0.5079], ["O", "8g", 0.1622, 0.7691, 0.25]], "relaxed_in": "r²SCAN", "starting_structure": "a calculated one from the Materials Project"}, "values": {"formation_energy_with_its_atom_put_in_its_element_eV": 6.94, "the_same_with_no_atom_moved_eV": 8.35, "element_as": "rhombohedral Bi (space group R-3m)", "change_of_net_moment_muB": 1.0}, "ground_state": {"method": "r²SCAN", "program": "dft", "energy_above_hull_meV_per_atom": 0, "magnetic_order": "none"}, "notes_on_the_results": {"notes": ["Relaxing moves the nearest atoms: 4 O by between 0.52 Å inwards and 0.22 Å outwards. That counts only the distance from the site, and the whole move is up to 1.22 Å. The distances that shorten by 0.4 Å or more, to under 3.6 Å, are 1 O–O from 2.64 to 1.34 Å, 2 Bi–O from 3.34 to 2.71 Å, 1 Mg–O from 3.36 to 2.94 Å, 1 Mg–O from 4.26 to 3.10 Å, 1 O–P from 3.73 to 3.21 Å, 1 O–O from 3.94 to 3.06 Å and 4 more, which may include new bonds.", "The crystal's gap in r²SCAN is 4.30 eV, and the vacancy leaves 3.0 electrons in it, about 0.4 eV above the valence band, and 1.0 empty states in it, about 1.8 eV above the valence band.", "Many real oxides, nitrides and halides trap a hole on one or two anions beside a cation's vacancy, and a functional without exact exchange tends to spread it. So such a vacancy's empty levels may lie much deeper in the gap, and nothing here shows that it is a shallow acceptor.", "A learned potential (PET-OMat) gave DFT its first guess. It also pushed the atoms around this vacancy to look for other minima, and the lowest that it reached in that way led DFT to a higher form. Four further starting structures for DFT had a new bond between two of the vacancy's anions, or one anion moved into the empty site. One of the second kind gave the lowest form. Also relaxed: the same site from a pushed guess, 0.05 eV higher (its largest move is O's 0.73 Å, its shortest new contact is O–O at 1.34 Å and its highest filled level lies about 0.5 eV above the valence band); the same site from a starting structure with bonded anions, 0.57 eV higher (its largest move is O's 0.67 Å, its shortest new contact is O–O at 1.36 Å and its highest filled level lies about 0.5 eV above the valence band); the same site from its first guess, 0.89 eV higher (its largest move is O's 0.30 Å); the same site from a starting structure with bonded anions, 1.08 eV higher.", "The remaining notes are on the crystal's structure and ground state.", "Without spin–orbit coupling, a wide gap in r²SCAN of an oxide of Bi is typically within about 10% of the measured edge of absorption."]}, "run_times": {"this_property": ["The learned potential PET-OMat, relaxations of a supercell with a vacancy (119 atoms, 1 defect position): 6.7 min on 16 vCPUs (AMD EPYC).", "r²SCAN relaxation in a fixed cell, 15 runs (6 k-points): from 44 s (119 atoms, 7 steps) to 2.3 min (119 atoms, 15 steps) on 16 vCPUs, summing to 22 min.", "r²SCAN single point, 21 runs: from 50 s (119 atoms, 6 k-points, spin-polarised) to 2.6 min (119 atoms, 16 k-points, spin-polarised) on 16 vCPUs, summing to 25 min.", "r²SCAN single point, 2 runs (20 atoms): 12 s (36 k-points) and 17 s (96 k-points) on 4 vCPUs (AMD EPYC).", "Together these used 14 vCPU-hours.", "Its runs, timed or not, include those on the perfect crystal, but not any shared ones behind its element's energy."]}}